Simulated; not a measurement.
{"series": "F on the dangling bonds in a stack of nitrided GeO₂ on Ge(001)", "what_changes": "the site", "about": "These values are gathered from the members' own records, and the series may have further members that aren't given here. A pair of members is compared in the methods that have both. The methods disagree on it if two put it in opposite orders, each by more than any stated margin, and it's otherwise too close to tell if one is within that margin. Signs are counted likewise. A percentage is null where the mean size is within the margin. Agreement between methods doesn't show that they're right.", "quantities": [{"quantity": "the binding energy against the free atoms or radicals, in eV, with the Fermi level at mid-gap in Ge", "methods_and_checks": ["Plane-wave PAW DFT, with waves that fade out about a cutoff of 510 eV and end at 561, the one k-point (¼, ¼, ¼) and 0.01 eV of Gaussian smearing. The meta-GGA r²SCAN and the screened hybrid HSE06 each relaxed all the atoms, at a fixed lattice. The learned potential PET-MAD proposed the forms. Each defect is in its lowest held charge, and a group such as OH is whole unless a note says otherwise. A layer's band edges are calculated apart, in the same functional on a k-mesh, and lined up by the potential at its inner atoms. They are the bulk material's, and lack a thin layer's confinement, though a monolayer's are those of the lone sheet. A crystal's have r²SCAN's shift from spin–orbit coupling, which nothing else has, and a glass's lie in the tails of its bands. Against 10 measured activation energies of H₂'s reaction with dangling bonds and of the H's loss, with zero-point terms, HSE06 was 0.35 eV off on average (16% of their size). That missed our marks, but beat predicting no change between like cases. The others' mean misses were: HISS 0.36 eV (17%), r²SCAN 0.39 eV (18%). At the Si and Ge of a channel, its barriers counted from H₂ in the gas were on average 0.33 eV too low (21%), and its energies to free an H atom 0.48 eV too high (18%). Some of the measured barriers count from H₂ dissolved in the oxide, which could move that first error by 0.1 eV (6%) either way. Those are all in Si, SiGe, SiC or SiO₂, and no other material's, passivant's or step's energy was checked. r²SCAN's anharmonic X–H stretches were on average 2.6% from 12 measured ones, some of them on free surfaces. That failed our check, as it did no better between like cases than predicting no change. Against 10 measured levels of dangling bonds at Si and SiC under SiO₂, HSE06 was 0.58 eV off on average (28% of the gap). That failed our check, as it did no better between like cases than predicting no change. On Si its +1/0 levels were on average 0.31 eV too low (28%), and its 0/−1 levels 0.13 eV too high (12%). On SiC those of a C adatom over a second-layer C, which may not be the measured centre, were 2.01 eV too high (62%). Against 46 measured levels of main-group defects in bulk crystals, placed in the middle of such stacks' channels, HSE06 gave a value for 43, and was 0.13 eV off on average (7% of the gap). That missed our marks, but beat predicting no change between like cases. Against 24 measured levels of transition metals placed likewise, HSE06 was 0.18 eV off on average (13% of the gap). That passed our check. Against 9 measured levels in insulators, which are less surely assigned, HSE06 gave a value for 7, and was 0.54 eV off on average (8% of the insulator's calculated gap), mostly too low. That missed our marks, but beat predicting no change between like cases. Against 36 measured valence offsets at insulators, HSE06 was 0.73 eV off on average (36% of their size), mostly too low. That missed our marks, but beat predicting no change between like cases. HSE06's isotropic hyperfine couplings were a median of 22% from 9 measured ones. That missed our marks, but beat predicting no change between like cases."], "members": [{"member": "a dangling bond on Ge, backed by three Ge, at H98, 0.9 Å into the Ge from interface 1, Ge(001) under nitrided GeO₂", "note": "At mid-gap HSE06 has the charge −1 when bare, and 0 with the passivant. The stack was built round an H atom at this site, so a larger passivant may have less room than one that was there as the insulator grew.", "HSE06": 3.92, "HISS": 4.14, "r²SCAN": 4.1}, {"member": "a dangling bond on Ge, backed by three Ge, at H99, 0.9 Å into the Ge from interface 2, Ge(001) under nitrided GeO₂", "note": "At mid-gap HSE06 has the charge −1 when bare, and 0 with the passivant. The stack was built round an H atom at this site, so a larger passivant may have less room than one that was there as the insulator grew. With the passivant: In HSE06's charge −1 every held start rebonded, so that the defect left the site at which it was made, or spread into the glass. A level to a charge that stayed includes that rearrangement, which needn't be undone when the carrier returns. With the passivant: In charge −2 the atoms ended in different forms in HSE06 and r²SCAN, so part of their difference is one of structure.", "HSE06": 4.04, "HISS": 4.26, "r²SCAN": 4.24}, {"member": "a dangling bond on Ge, backed by three O, at H110, 5.1 Å into the amorphous GeO₂ from interface 1, Ge(001) under nitrided GeO₂", "note": "At mid-gap HSE06 has the charge +1 when bare, and 0 with the passivant. The stack was built round an H atom at this site, so a larger passivant may have less room than one that was there as the insulator grew. Bare: In HSE06's charge +1 every held start rebonded, so that the defect left the site at which it was made, or spread into the glass. A level to a charge that stayed includes that rearrangement, which needn't be undone when the carrier returns.", "HSE06": 5.22, "HISS": 5.46, "r²SCAN": 5.38}], "agreement": {"margin": 0.05, "all methods": {"on_each_member's_sign": {"agree": 3, "disagree": 0}, "on_each_pair's_order": {"agree": 3, "disagree": 0}}, "HISS against HSE06": {"on_each_member's_sign": {"agree": 3, "disagree": 0}, "on_each_pair's_order": {"agree": 3, "disagree": 0}, "mean_difference": 0.227, "mean_absolute_difference_as_percent_of_the_mean_size": 5.2, "mean_absolute_difference_in_changes_between_members_as_percent_of_their_mean_size": 1.5}, "r²SCAN against HSE06": {"on_each_member's_sign": {"agree": 3, "disagree": 0}, "on_each_pair's_order": {"agree": 3, "disagree": 0}, "mean_difference": 0.18, "mean_absolute_difference_as_percent_of_the_mean_size": 4.1, "mean_absolute_difference_in_changes_between_members_as_percent_of_their_mean_size": 3.1}}}, {"quantity": "the energy that passivation takes up, in eV, with atoms exchanged with their elements and the Fermi level at mid-gap in Ge", "methods_and_checks": ["Plane-wave PAW DFT, with waves that fade out about a cutoff of 510 eV and end at 561, the one k-point (¼, ¼, ¼) and 0.01 eV of Gaussian smearing. The meta-GGA r²SCAN and the screened hybrid HSE06 each relaxed all the atoms, at a fixed lattice. The learned potential PET-MAD proposed the forms. Each defect is in its lowest held charge, and a group such as OH is whole unless a note says otherwise. A layer's band edges are calculated apart, in the same functional on a k-mesh, and lined up by the potential at its inner atoms. They are the bulk material's, and lack a thin layer's confinement, though a monolayer's are those of the lone sheet. A crystal's have r²SCAN's shift from spin–orbit coupling, which nothing else has, and a glass's lie in the tails of its bands. Against 10 measured activation energies of H₂'s reaction with dangling bonds and of the H's loss, with zero-point terms, HSE06 was 0.35 eV off on average (16% of their size). That missed our marks, but beat predicting no change between like cases. The others' mean misses were: HISS 0.36 eV (17%), r²SCAN 0.39 eV (18%). At the Si and Ge of a channel, its barriers counted from H₂ in the gas were on average 0.33 eV too low (21%), and its energies to free an H atom 0.48 eV too high (18%). Some of the measured barriers count from H₂ dissolved in the oxide, which could move that first error by 0.1 eV (6%) either way. Those are all in Si, SiGe, SiC or SiO₂, and no other material's, passivant's or step's energy was checked. r²SCAN's anharmonic X–H stretches were on average 2.6% from 12 measured ones, some of them on free surfaces. That failed our check, as it did no better between like cases than predicting no change. Against 10 measured levels of dangling bonds at Si and SiC under SiO₂, HSE06 was 0.58 eV off on average (28% of the gap). That failed our check, as it did no better between like cases than predicting no change. On Si its +1/0 levels were on average 0.31 eV too low (28%), and its 0/−1 levels 0.13 eV too high (12%). On SiC those of a C adatom over a second-layer C, which may not be the measured centre, were 2.01 eV too high (62%). Against 46 measured levels of main-group defects in bulk crystals, placed in the middle of such stacks' channels, HSE06 gave a value for 43, and was 0.13 eV off on average (7% of the gap). That missed our marks, but beat predicting no change between like cases. Against 24 measured levels of transition metals placed likewise, HSE06 was 0.18 eV off on average (13% of the gap). That passed our check. Against 9 measured levels in insulators, which are less surely assigned, HSE06 gave a value for 7, and was 0.54 eV off on average (8% of the insulator's calculated gap), mostly too low. That missed our marks, but beat predicting no change between like cases. Against 36 measured valence offsets at insulators, HSE06 was 0.73 eV off on average (36% of their size), mostly too low. That missed our marks, but beat predicting no change between like cases. HSE06's isotropic hyperfine couplings were a median of 22% from 9 measured ones. That missed our marks, but beat predicting no change between like cases."], "members": [{"member": "a dangling bond on Ge, backed by three Ge, at H98, 0.9 Å into the Ge from interface 1, Ge(001) under nitrided GeO₂", "note": "At mid-gap HSE06 has the charge −1 when bare, and 0 with the passivant. The stack was built round an H atom at this site, so a larger passivant may have less room than one that was there as the insulator grew.", "HSE06": -3.14, "HISS": -3.5, "r²SCAN": -3.25}, {"member": "a dangling bond on Ge, backed by three Ge, at H99, 0.9 Å into the Ge from interface 2, Ge(001) under nitrided GeO₂", "note": "At mid-gap HSE06 has the charge −1 when bare, and 0 with the passivant. The stack was built round an H atom at this site, so a larger passivant may have less room than one that was there as the insulator grew. With the passivant: In HSE06's charge −1 every held start rebonded, so that the defect left the site at which it was made, or spread into the glass. A level to a charge that stayed includes that rearrangement, which needn't be undone when the carrier returns. With the passivant: In charge −2 the atoms ended in different forms in HSE06 and r²SCAN, so part of their difference is one of structure.", "HSE06": -3.26, "HISS": -3.61, "r²SCAN": -3.38}, {"member": "a dangling bond on Ge, backed by three O, at H110, 5.1 Å into the amorphous GeO₂ from interface 1, Ge(001) under nitrided GeO₂", "note": "At mid-gap HSE06 has the charge +1 when bare, and 0 with the passivant. The stack was built round an H atom at this site, so a larger passivant may have less room than one that was there as the insulator grew. Bare: In HSE06's charge +1 every held start rebonded, so that the defect left the site at which it was made, or spread into the glass. A level to a charge that stayed includes that rearrangement, which needn't be undone when the carrier returns.", "HSE06": -4.44, "HISS": -4.81, "r²SCAN": -4.52}], "agreement": {"margin": 0.05, "all methods": {"on_each_member's_sign": {"agree": 3, "disagree": 0}, "on_each_pair's_order": {"agree": 3, "disagree": 0}}, "HISS against HSE06": {"on_each_member's_sign": {"agree": 3, "disagree": 0}, "on_each_pair's_order": {"agree": 3, "disagree": 0}, "mean_difference": -0.36, "mean_absolute_difference_as_percent_of_the_mean_size": 10.0, "mean_absolute_difference_in_changes_between_members_as_percent_of_their_mean_size": 1.5}, "r²SCAN against HSE06": {"on_each_member's_sign": {"agree": 3, "disagree": 0}, "on_each_pair's_order": {"agree": 3, "disagree": 0}, "mean_difference": -0.103, "mean_absolute_difference_as_percent_of_the_mean_size": 2.9, "mean_absolute_difference_in_changes_between_members_as_percent_of_their_mean_size": 3.1}}}]}